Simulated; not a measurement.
{"formula": "Ca6Mg5Sn", "space_group": "Cmmm", "property": "relaxed structure and formation energy", "method": {"name": "r²SCAN", "program": "dft", "known_error": "On alloys and other crystals with few anions or none in our tests, it missed measured formation enthalpies by 0.05 eV per atom and volumes by 1.5% on average. Its competing phases and elements may have used any of our builds. Put on one zero, their energies agreed within 0.13 meV per atom in nine of ten, but about one magnetic run in fifty ended in another state."}, "notes": ["A learned potential took the relaxation's first steps, and DFT finished it. No distortion of lower symmetry was looked for, except any that an order of spins or orbitals brings, so the crystal may be unstable against one.", "The values with spin–orbit coupling rest on a further run, with no atom moved. All the others leave it out.", "The hull is built from a list of measured and predicted phases of these elements, in the same method. Most of those were relaxed by a learned potential and then loosely by DFT, which in a few left the potential's cell as it was.", "The states at the Fermi level are averaged over about 0.1 eV.", "A label such as Ca1 counts that element's sites, in the structure's order.", "The formation energy is relative to fcc Ca, hcp Mg and grey Sn.", "Our list of phases has no other structure of this formula, so none was compared.", "r²SCAN puts grey tin, the reference for Sn, about 0.1 eV per atom too far below white tin, the metal (against the real difference in Mehl et al., arXiv:2010.07168). So a metal's formation energy can be about 0.1 eV too high for each Sn atom, as our fit to measured intermetallics also finds, with a wide scatter. That changes its energy above the hull only where elemental Sn is a competing phase."], "values": {"formation_energy_eV_per_atom": -0.216, "energy_above_hull_meV_per_atom": 58, "cohesive_energy_eV_per_atom": 2.24, "band_gap_eV": 0.0, "states_at_fermi_level_per_eV_per_atom": 0.61, "unenhanced_sommerfeld_coefficient_mJ_per_K2_per_mol_of_atoms": 1.43, "density_g_per_cm3": 2.19, "volume_Å3_per_atom": 30.33, "magnetic_order": "none", "formation_energy_with_spin_orbit_eV_per_atom": -0.216, "band_gap_with_spin_orbit_eV": 0.0, "states_at_fermi_level_with_spin_orbit_per_eV_per_atom": 0.61, "dimensions_of_bonding": 3, "is_polar": false, "nearest_neighbours_Å": {"Ca–Mg": 3.34, "Ca–Sn": 3.34}, "neighbours": {"Ca1": "2 Sn at 3.36 Å, 6 Mg (2 at 3.43, 2 at 3.46 and 2 at 3.50 Å) and 6 Ca (1 at 3.78, 4 at 3.89 and 1 at 4.03 Å)", "Ca2": "1 Sn at 3.34 Å, 7 Mg at 3.34 to 3.47 Å and 6 Ca at 3.87 to 4.05 Å", "Mg1": "8 Ca (4 at 3.36 and 4 at 3.43 Å)", "Mg2": "8 Ca (4 at 3.41, 2 at 3.46 and 2 at 3.47 Å)", "Mg3": "8 Ca (2 at 3.34, 4 at 3.39 and 2 at 3.50 Å)", "Sn": "8 Ca (4 at 3.34 and 4 at 3.36 Å) [cube]"}, "shortest_distances_of_other_pairs_Å": {"Mg–Mg": 3.73, "Mg–Sn": 3.9}, "lowest_mixture_of_other_formulas": [{"formula": "CaMg2", "space_group": "P6_3/mmc", "share_of_atoms": 0.625, "formation_energy_eV_per_atom": -0.131, "structure_is_from": "the Materials Project"}, {"formula": "Ca2Sn", "space_group": "Pnma", "share_of_atoms": 0.25, "formation_energy_eV_per_atom": -0.766, "structure_is_from": "the Materials Project"}, {"formula": "Ca", "share_of_atoms": 0.125}], "energy_above_that_mixture_meV_per_atom": 58}, "structure": {"cell": {"a": 5.556, "b": 16.778, "c": 7.81}, "sites": [["Ca", "4k", 0, 0, 0.2582], ["Ca", "8n", 0, 0.3379, 0.2525], ["Mg", "2b", 0.5, 0, 0], ["Mg", "4i", 0, 0.1676, 0], ["Mg", "4j", 0, 0.1757, 0.5], ["Sn", "2c", 0.5, 0, 0.5]], "relaxed_in": "r²SCAN", "before_relaxation": {"source": "a calculated one from the Alexandria database", "space_group": "Cmmm", "cell": {"a": 5.509, "b": 16.583, "c": 7.952}, "sites": [["Ca", "4k", 0, 0, 0.2557], ["Ca", "8n", 0, 0.3369, 0.2508], ["Mg", "2b", 0.5, 0, 0], ["Mg", "4i", 0, 0.1667, 0], ["Mg", "4j", 0, 0.1732, 0.5], ["Sn", "2c", 0.5, 0, 0.5]]}}, "notes_on_the_results": {"notes": ["The relaxed crystal is itself among the listed phases, one from Alexandria.", "No lower state came from starting with parallel or opposed spins. The first, coarse run had moments, which died in the relaxation."]}, "run_times": {"relaxation_and_ground_state": ["The learned potential PET-MAD, first guess at the structure, which DFT may not use (12 atoms): 10 s on 4 vCPUs (Intel Xeon).", "r²SCAN single point, 2 runs (12 atoms): 17 s (120 k-points, light settings) and 21 s (24 k-points, spin-polarised) on 4 vCPUs (Intel Xeon).", "r²SCAN single point, 8 runs (12 atoms): from 15 s to 22 s (both of those: 120 k-points, spin-polarised, light settings) on 16 vCPUs, summing to 2.3 min.", "r²SCAN relaxation, 3 runs (12 atoms, 4 steps): from 22 s to 28 s (both of those: 120 k-points, spin-polarised) on 16 vCPUs (Intel Xeon), summing to 73 s.", "r²SCAN single point with band energies (12 atoms, 144 k-points, bands at 124 k-points): 22 s on 16 vCPUs (Intel Xeon).", "r²SCAN single point with density of states (12 atoms, 48 k-points, 384-point k-mesh for the density of states): 29 s on 16 vCPUs (Intel Xeon).", "r²SCAN+SOC single point with density of states (12 atoms, 48 k-points, 384-point k-mesh for the density of states): 62 s on 16 vCPUs (Intel Xeon).", "Together these used 89 vCPU-minutes."]}}